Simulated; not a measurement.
{"material": "amorphous SiO₂/largely crystalline HfO₂ with an oxide layer of 50% Ce and 50% Po", "family": "dipole layers between amorphous silica and largely crystalline hafnia", "design": {"dopant": "Ce", "codopant": "Po", "share": 50}, "added_cations_1e14_per_cm2": {"Ce": 3.63, "Po": 3.63}, "method": "Learned potentials made this structure. NEP89 quenched the two films, and PET-MAD relaxed them, and then, with every mass set to 25 u, melted the middle of the stack at 5000 K, held it at 3200 K for 4.5 ps, cooled it to 1400 K in 9 ps and then to 100 K, and relaxed it. r²SCAN at 500 eV (PAW, Γ point, dipole correction) then relaxed it for up to 12 steps, towards 0.12 eV/Å. Atoms tagged 0 stayed where the potentials put them, and those tagged 2 moved as one body. The undoped stacks' and crystalline oxides' values were calculated beforehand in the DFT code, with the same PAW files. A threshold shift is the vacuum step of a blank, which is the same stack with a layer of HfO₂, less this stack's.", "check_against_measurements": "This method missed its check: for six elements, differences between mean shifts were 0.32 V off, where 0.25 was allowed and predicting no change gives 0.44. That supports a large change's direction, and not its size. The other quantities are unchecked. No measured shift was compared for Ce. No measured shift was compared for Po.", "limits": "There is no silicon channel, gate metal or fixed charge, and the layer was put at the interface by hand. The potentials have no explicit long-range electrostatics. PET-MAD's energies favour large dipoles more than r²SCAN's do, so it probably exaggerates differences between layers. The slab's free faces can set its gap. The melt's height is fixed by an assumed volume for each oxide, which the added thickness mostly repeats.", "note": "This is one small glass. Its step scatters from glass to glass by 0.6 to 1.2 V, depending on the layer, so only the mean of many is a prediction. A state's shares are as the DFT code divides it among the atoms, and another division would give other shares.", "zero_of_the_shifts": "The blank only adds HfO₂ to HfO₂, which should shift nothing, yet its vacuum step lies 0.26 ± 0.05 V from that of the stack with no layer, for an unknown cause. So the zero of these shifts is unsure by about that much, and those from the blank were mostly more negative than the measured ones.", "threshold_shift_of_all_cells_V": {"mean": -0.741, "standard_error": 0.06, "cells": 122, "mean_from_the_stack_with_no_layer": -0.474}, "r2SCAN": {"vacuum_step_hafnia_less_silica_eV": -0.864, "slab_gap_eV": 1.946, "highest_filled_state_shares": {"O": 0.92, "Si": 0.0, "Hf": 0.04, "Ce": 0.01, "Po": 0.03}, "lowest_empty_state_shares": {"O": 0.03, "Si": 0.0, "Hf": 0.0, "Ce": 0.96, "Po": 0.0}, "threshold_shift_V": -0.926, "largest_force_left_eV_per_angstrom": 0.057, "dopants": {"Ce": {"effective_coordination_number": 5.23, "oxygen_bond_angstrom": 2.243, "share_of_its_oxygens_on_Si": 0.15, "share_of_its_oxygens_on_Hf": 0.75}, "Po": {"effective_coordination_number": 4.3, "oxygen_bond_angstrom": 2.123, "share_of_its_oxygens_on_Si": 0.36, "share_of_its_oxygens_on_Hf": 0.36}}, "Si_O_Si_bridges": 44, "oxygens_on_one_Si": 8, "O_O_bonds": 0}, "structure_from_the_learned_potentials": {"cell_angstrom": [10.5, 10.5, 30.0], "elements": "O O Si O Si O Si O O O O Si O Si O O Si O O O O O O Si O O O O Si O O O Si Si Si O O Si O O Si O Si O O Si Si O O Si O Si Si O Si Si O O O O O O O O O O O Si O O Si Si Hf O O Hf O Hf Hf O O O O O O Hf O Hf O O O O O Hf Hf O Hf Hf O O Hf Hf O O Hf Hf Hf O O Hf O Hf O O O O O O Hf Hf O O O Hf O Hf O O O O O O O O O O O O Hf O O O Hf Hf O O O O O Ce O O Po O O O O Po O Ce O O Ce O Po Po Ce O", "tags": "111000110001001010101111110011110111101001001100010100001011100110110101222222112212222211212222122111211211212111222212121211211121111121121121111111111111111111111111", "positions_angstrom": [[9.303, 3.405, 14.79], [3.538, 6.377, 9.738], [0.424, 6.235, 11.086], [10.055, 2.446, 9.187], [4.059, 4.326, 6.237], [10.076, 6.903, 8.029], [6.876, 5.475, 12.283], [3.676, 3.354, 14.115], [9.13, 8.247, 6.15], [6.52, 6.773, 7.992], [8.006, 0.011, 6.082], [3.997, 7.853, 10.223], [5.602, 4.932, 6.171], [1.937, 6.441, 5.929], [1.093, 7.272, 9.978], [5.473, 0.71, 6.819], [8.107, 3.018, 13.732], [7.048, 4.171, 8.224], [7.372, 7.008, 12.5], [9.766, 10.467, 7.935], [6.479, 0.576, 11.889], [5.59, 7.952, 10.119], [3.464, 9.09, 9.282], [3.476, 0.229, 9.386], [4.707, 4.103, 9.824], [9.829, 7.184, 11.809], [3.003, 5.303, 5.391], [2.064, 6.485, 7.554], [8.111, 0.461, 11.906], [4.176, 2.089, 11.704], [1.962, 4.102, 9.512], [6.794, 2.792, 14.627], [3.913, 1.186, 6.663], [8.402, 7.937, 11.654], [6.326, 4.064, 9.724], [5.007, 0.616, 9.758], [1.599, 5.975, 12.166], [9.46, 9.825, 6.445], [6.597, 2.658, 10.48], [7.665, 1.368, 8.277], [1.809, 9.397, 6.186], [8.085, 7.966, 10.045], [6.841, 5.403, 7.168], [6.835, 9.361, 8.195], [8.457, 9.417, 12.345], [0.602, 3.421, 10.119], [6.793, 7.977, 9.051], [0.389, 10.054, 5.661], [3.007, 0.001, 5.954], [5.533, 1.53, 10.982], [3.948, 2.685, 5.945], [3.385, 4.829, 9.251], [1.074, 7.456, 8.39], [0.328, 6.162, 5.624], [9.141, 1.09, 8.951], [9.542, 6.713, 6.502], [2.45, 0.544, 10.6], [3.537, 4.511, 7.718], [3.084, 6.331, 14.4], [3.652, 8.138, 11.797], [10.307, 4.802, 10.563], [3.166, 1.264, 8.109], [1.465, 8.93, 7.749], [1.271, 2.644, 11.402], [5.428, 5.34, 12.999], [2.218, 7.992, 5.424], [8.597, 1.682, 12.895], [9.527, 4.328, 16.138], [8.254, 5.712, 6.389], [8.856, 0.568, 10.464], [6.946, 0.243, 7.325], [2.558, 1.676, 11.782], [9.882, 8.794, 24.172], [2.879, 2.297, 22.603], [8.128, 4.701, 24.598], [8.131, 0.887, 23.083], [9.877, 2.299, 22.6], [4.63, 0.887, 23.086], [8.091, 10.343, 19.212], [9.75, 1.144, 18.951], [2.879, 7.544, 22.586], [1.131, 9.939, 24.604], [4.595, 8.865, 20.634], [8.134, 9.943, 24.604], [9.881, 5.017, 22.784], [6.381, 8.796, 24.176], [6.379, 10.271, 22.794], [1.132, 6.132, 23.066], [2.945, 1.041, 18.993], [8.049, 1.108, 20.937], [4.627, 9.942, 24.609], [3.21, 6.321, 18.864], [9.886, 7.545, 22.584], [2.881, 3.55, 24.184], [6.38, 3.553, 24.18], [8.128, 2.257, 24.556], [2.836, 2.473, 20.423], [9.879, 3.551, 24.182], [9.882, 10.271, 22.788], [4.432, 9.934, 17.028], [3.119, 8.203, 16.706], [8.002, 5.122, 19.084], [4.632, 2.255, 24.56], [9.628, 8.926, 18.677], [6.385, 7.779, 20.471], [1.131, 0.886, 23.082], [9.994, 2.384, 20.521], [8.337, 3.61, 20.344], [1.13, 7.496, 24.542], [9.889, 7.638, 20.424], [1.131, 4.695, 24.6], [2.785, 7.659, 20.438], [1.0, 9.189, 16.865], [8.134, 8.864, 20.689], [6.381, 5.018, 22.778], [8.133, 7.502, 24.538], [6.376, 2.298, 22.599], [2.882, 5.015, 22.786], [4.587, 10.29, 19.179], [8.131, 6.136, 23.064], [0.365, 3.543, 16.71], [4.632, 4.699, 24.6], [6.377, 6.345, 18.978], [2.88, 8.793, 24.174], [1.153, 1.146, 20.975], [10.09, 7.61, 17.013], [1.126, 2.252, 24.557], [4.658, 6.373, 20.976], [8.326, 4.127, 17.225], [1.576, 6.826, 16.907], [6.382, 7.548, 22.586], [8.389, 8.12, 16.137], [4.639, 3.63, 20.861], [2.232, 1.491, 16.008], [3.11, 9.026, 14.815], [6.854, 5.271, 10.662], [4.634, 7.502, 24.538], [1.076, 8.878, 20.408], [6.357, 2.46, 20.499], [2.88, 10.27, 22.79], [1.121, 6.444, 20.93], [4.663, 1.108, 20.915], [4.631, 6.134, 23.065], [4.738, 5.037, 19.436], [2.327, 1.246, 13.314], [6.39, 9.08, 18.803], [7.798, 0.193, 17.15], [2.975, 8.89, 18.712], [6.302, 1.129, 18.976], [6.498, 8.863, 16.378], [9.653, 6.38, 18.688], [6.293, 3.8, 18.856], [4.59, 5.0, 14.889], [2.751, 4.42, 16.216], [6.01, 0.006, 15.001], [4.921, 2.209, 16.48], [3.296, 3.735, 18.762], [1.72, 4.939, 17.981], [4.868, 7.283, 16.384], [4.076, 0.691, 15.05], [1.043, 3.515, 20.062], [7.914, 4.343, 12.815], [1.083, 10.318, 18.678], [8.15, 6.317, 20.885], [1.697, 3.033, 14.89], [2.26, 7.729, 13.218], [6.84, 2.088, 16.772], [9.818, 5.868, 15.898]]}, "structure_after_r2SCAN": {"cell_angstrom": [10.5, 10.5, 30.0], "elements": "O O Si O Si O Si O O O O Si O Si O O Si O O O O O O Si O O O O Si O O O Si Si Si O O Si O O Si O Si O O Si Si O O Si O Si Si O Si Si O O O O O O O O O O O Si O O Si Si Hf O O Hf O Hf Hf O O O O O O Hf O Hf O O O O O Hf Hf O Hf Hf O O Hf Hf O O Hf Hf Hf O O Hf O Hf O O O O O O Hf Hf O O O Hf O Hf O O O O O O O O O O O O Hf O O O Hf Hf O O O O O Ce O O Po O O O O Po O Ce O O Ce O Po Po Ce O", "tags": "111000110001001010101111110011110111101001001100010100001011100110110101222222112212222211212222122111211211212111222212121211211121111121121121111111111111111111111111", "positions_angstrom": [[9.494, 3.116, 14.66], [3.546, 6.343, 9.733], [0.449, 6.188, 11.068], [10.055, 2.446, 9.187], [4.059, 4.326, 6.237], [10.076, 6.903, 8.029], [7.006, 5.373, 12.249], [3.876, 3.05, 14.048], [9.13, 8.247, 6.15], [6.52, 6.773, 7.992], [8.006, 0.011, 6.082], [4.007, 7.818, 10.209], [5.602, 4.932, 6.171], [1.937, 6.441, 5.929], [1.107, 7.245, 9.973], [5.473, 0.71, 6.819], [8.208, 2.952, 13.655], [7.048, 4.171, 8.224], [7.421, 6.928, 12.483], [9.766, 10.467, 7.935], [6.439, 0.502, 11.834], [5.603, 7.932, 10.132], [3.487, 9.03, 9.229], [3.472, 0.169, 9.339], [4.728, 4.088, 9.818], [9.872, 7.153, 11.803], [3.003, 5.303, 5.391], [2.064, 6.485, 7.554], [8.072, 0.382, 11.856], [4.134, 2.022, 11.59], [1.983, 4.054, 9.522], [6.897, 2.858, 14.581], [3.913, 1.186, 6.663], [8.429, 7.873, 11.627], [6.34, 4.026, 9.713], [5.007, 0.548, 9.697], [1.634, 5.843, 12.104], [9.46, 9.825, 6.445], [6.583, 2.605, 10.454], [7.665, 1.368, 8.277], [1.809, 9.397, 6.186], [8.1, 7.922, 10.025], [6.841, 5.403, 7.168], [6.835, 9.361, 8.195], [8.425, 9.353, 12.312], [0.613, 3.391, 10.123], [6.793, 7.977, 9.051], [0.389, 10.054, 5.661], [3.007, 0.001, 5.954], [5.511, 1.472, 10.918], [3.948, 2.685, 5.945], [3.395, 4.798, 9.259], [1.074, 7.456, 8.39], [0.328, 6.162, 5.624], [9.141, 1.09, 8.951], [9.542, 6.713, 6.502], [2.412, 0.451, 10.525], [3.537, 4.511, 7.718], [3.296, 6.028, 14.317], [3.618, 8.092, 11.773], [10.312, 4.77, 10.536], [3.166, 1.264, 8.109], [1.465, 8.93, 7.749], [1.266, 2.57, 11.39], [5.584, 5.133, 12.967], [2.218, 7.992, 5.424], [8.57, 1.584, 12.83], [9.755, 4.03, 16.002], [8.254, 5.712, 6.389], [8.84, 0.509, 10.431], [6.946, 0.243, 7.325], [2.539, 1.558, 11.721], [10.162, 8.286, 23.983], [3.159, 1.788, 22.414], [8.408, 4.192, 24.409], [8.411, 0.378, 22.894], [10.157, 1.791, 22.411], [4.91, 0.378, 22.897], [8.365, 9.879, 19.03], [10.012, 0.688, 18.762], [3.159, 7.036, 22.398], [1.41, 9.43, 24.415], [4.878, 8.393, 20.458], [8.414, 9.435, 24.415], [10.161, 4.509, 22.595], [6.661, 8.287, 23.987], [6.659, 9.763, 22.605], [1.412, 5.624, 22.877], [3.23, 0.596, 18.816], [8.324, 0.618, 20.748], [4.907, 9.434, 24.42], [3.522, 5.892, 18.676], [10.166, 7.037, 22.395], [3.161, 3.042, 23.996], [6.66, 3.045, 23.991], [8.408, 1.749, 24.366], [3.104, 2.0, 20.252], [10.159, 3.043, 23.993], [10.162, 9.763, 22.599], [4.688, 9.542, 16.869], [3.398, 7.772, 16.566], [8.262, 4.679, 18.931], [4.912, 1.747, 24.371], [9.907, 8.488, 18.502], [6.654, 7.308, 20.29], [1.41, 0.377, 22.893], [10.254, 1.903, 20.346], [8.606, 3.123, 20.145], [1.41, 6.988, 24.353], [10.17, 7.172, 20.244], [1.411, 4.186, 24.411], [3.067, 7.201, 20.257], [1.237, 8.827, 16.641], [8.406, 8.384, 20.498], [6.66, 4.51, 22.589], [8.413, 6.994, 24.348], [6.656, 1.789, 22.41], [3.162, 4.507, 22.597], [4.87, 9.836, 19.017], [8.411, 5.627, 22.875], [0.561, 3.258, 16.638], [4.912, 4.191, 24.411], [6.638, 5.879, 18.811], [3.16, 8.285, 23.985], [1.426, 0.664, 20.771], [10.348, 7.248, 16.836], [1.406, 1.744, 24.368], [4.933, 5.893, 20.799], [8.533, 3.809, 17.048], [1.813, 6.454, 16.846], [6.662, 7.04, 22.396], [8.628, 7.737, 15.958], [4.932, 3.146, 20.705], [2.395, 1.197, 15.927], [3.388, 8.728, 14.714], [6.937, 5.205, 10.634], [4.914, 6.993, 24.348], [1.348, 8.398, 20.215], [6.64, 1.985, 20.321], [3.16, 9.761, 22.602], [1.411, 5.947, 20.699], [4.944, 0.622, 20.728], [4.911, 5.626, 22.876], [5.007, 4.552, 19.281], [2.36, 1.051, 13.231], [6.663, 8.623, 18.61], [8.075, -0.21, 16.976], [3.25, 8.457, 18.542], [6.576, 0.675, 18.785], [6.773, 8.569, 16.17], [9.916, 5.932, 18.5], [6.566, 3.333, 18.688], [4.82, 4.668, 14.831], [2.982, 4.096, 16.172], [6.283, -0.1, 14.96], [5.136, 1.893, 16.41], [3.508, 3.315, 18.658], [1.941, 4.563, 17.941], [5.149, 6.9, 16.211], [4.248, 0.407, 15.006], [1.286, 3.04, 19.884], [8.12, 4.297, 12.751], [1.356, 9.895, 18.502], [8.432, 5.836, 20.706], [1.919, 2.766, 14.829], [2.388, 7.461, 13.253], [7.08, 1.712, 16.612], [10.091, 5.543, 15.676]]}, "run_times": ["melt and quench of 2 cells with the learned potential PET-MAD, 64 runs (168 atoms): 2,161 to 6,933 s each on 4 vCPUs (AMD EPYC, Intel Xeon).", "r²SCAN relaxation, 127 runs (168 atoms): 713 to 6,654 s each on 16 vCPUs (AMD EPYC, Intel Xeon).", "HSE06 single point, 4 runs (168 atoms): 959 to 1,657 s each on 16 vCPUs (AMD EPYC, Intel Xeon).", "r²SCAN relaxation, with no result as it passed its time limit: 21,604 s on 16 vCPUs (Intel Xeon)."]}